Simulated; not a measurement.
{"formula": "Sc5TiAl3", "space_group": "P6_3/mcm", "property": "relaxed structure and formation energy", "method": {"name": "r²SCAN", "program": "dft", "known_error": "On alloys and other crystals with few anions or none in our tests, it missed measured formation enthalpies by 0.05 eV per atom and volumes by 1.5% on average. Its competing phases and elements may have used any of our builds. Put on one zero, their energies agreed within 0.13 meV per atom in nine of ten, but about one magnetic run in fifty ended in another state."}, "notes": ["A learned potential took the relaxation's first steps, and DFT finished it. No distortion of lower symmetry was looked for, except any that an order of spins or orbitals brings, so the crystal may be unstable against one.", "The hull is built from a list of measured and predicted phases of these elements, in the same method. Most of those were relaxed by a learned potential and then loosely by DFT, which in a few left the potential's cell as it was.", "In our tests the cohesive energies of 22 transition metals missed by 0.4 eV per atom on average, and a compound carries its elements' errors in proportion.", "The states at the Fermi level are averaged over about 0.1 eV.", "A label such as Sc1 counts that element's sites, in the structure's order.", "The formation energy is relative to hcp Sc (ferromagnetic in r²SCAN, unlike the real metal; the moments lower that metal by about 40 meV per Sc atom), ω-Ti (lower in r²SCAN than its usual form) and fcc Al.", "Our list of phases has no other structure of this formula, so none was compared.", "r²SCAN can give a metal moments that are too large, or that the real one lacks, and can choose the wrong order."], "structure": {"cell": {"a": 8.398, "c": 6.074}, "sites": [["Sc", "4d", "1/3", "2/3", 0], ["Sc", "6g", 0.3174, 0, 0.25], ["Ti", "2b", 0, 0, 0], ["Al", "6g", 0.6576, 0, 0.25]], "relaxed_in": "r²SCAN", "before_relaxation": {"source": "a calculated one from the Alexandria database", "space_group": "P6_3/mcm", "cell": {"a": 8.397, "c": 6.042}, "sites": [["Sc", "4d", "1/3", "2/3", 0], ["Sc", "6g", 0.3202, 0, 0.25], ["Ti", "2b", 0, 0, 0], ["Al", "6g", 0.6603, 0, 0.25]]}}, "values": {"formation_energy_eV_per_atom": -0.354, "energy_above_hull_meV_per_atom": 18, "cohesive_energy_eV_per_atom": 4.31, "band_gap_eV": 0.0, "states_at_fermi_level_per_eV_per_atom": 0.85, "unenhanced_sommerfeld_coefficient_mJ_per_K2_per_mol_of_atoms": 2.0, "density_g_per_cm3": 3.17, "volume_Å3_per_atom": 20.61, "magnetic_order": "antiferromagnetic", "kind_of_order_is_decided_in_this_method": true, "net_moment_μB_per_formula_unit": 0.0, "dimensions_of_bonding": 3, "is_polar": false, "nearest_neighbours_Å": {"Sc–Al": 2.78, "Sc–Sc": 3.04, "Ti–Ti": 3.04}, "neighbours": {"Sc1": "8 Sc (2 at 3.04 and 6 at 3.25 Å) and 6 Al at 3.15 Å", "Sc2": "5 Al (2 at 2.78, 1 at 2.86 and 2 at 3.04 Å), 2 Ti at 3.07 Å and 4 Sc at 3.25 Å", "Ti": "2 Ti at 3.04 Å, 6 Sc at 3.07 Å and 6 Al at 3.25 Å", "Al": "9 Sc at 2.78 to 3.15 Å and 2 Ti at 3.25 Å"}, "lowest_mixture_of_other_formulas": [{"formula": "Sc2Al", "space_group": "P6_3/mmc", "share_of_atoms": 0.778, "formation_energy_eV_per_atom": -0.376, "structure_is_from": "the Materials Project"}, {"formula": "Ti3Al", "space_group": "P6_3/mmc", "share_of_atoms": 0.148, "formation_energy_eV_per_atom": -0.296, "structure_is_from": "the Materials Project"}, {"formula": "ScAl", "space_group": "Pbam", "share_of_atoms": 0.074, "formation_energy_eV_per_atom": -0.479, "structure_is_from": "OQMD"}], "energy_above_that_mixture_meV_per_atom": 18}, "run_times": {"relaxation_and_ground_state": ["The learned potential PET-MAD, first guess at the structure, which DFT may not use (18 atoms): 11 s on 4 vCPUs (AMD EPYC).", "r²SCAN single point, 2 runs (18 atoms): 14 s (175 k-points, light settings) and 20 s (36 k-points, spin-polarised) on 4 vCPUs (AMD EPYC).", "r²SCAN single point, 12 runs (spin-polarised): from 8 s (18 atoms, 175 k-points, light settings) to 86 s (36 atoms, 144 k-points) on 16 vCPUs (AMD EPYC), summing to 7.3 min.", "r²SCAN relaxation, 2 runs (spin-polarised): 27 s (18 atoms, 150 k-points, 5 steps) and 71 s (36 atoms, 60 k-points, 4 steps) on 16 vCPUs (AMD EPYC).", "r²SCAN single point with band energies (36 atoms, 144 k-points, bands at 84 k-points, spin-polarised): 2.5 min on 16 vCPUs (AMD EPYC).", "Together these used 3.1 vCPU-hours."]}}